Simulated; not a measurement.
{"material": "amorphous Zr₅₄Hf₃₈Ba₈ oxynitride with 25% N", "nominal_atomic_percent": {"Ba": 2.96, "Hf": 14.04, "N": 15.76, "O": 47.29, "Zr": 19.95}, "how_its_cells_were_made": "The learned potential PET-MAD-S 1.6 cooled 6 melts of about 101 atoms (starting temperature 4300 to 4500 K) at 94 to 290 K/ps, with its pressure corrected to DFT's, to 45% of their starting temperature, and then to 300 K in a few ps. VASP, in r²SCAN+rVV10 without spin, then relaxed each glass's atoms and volume at 0 K. Springs kept the hot anions from pairing. So fast a quench leaves more disorder than a real glass has, and the composition may really crystallise or unmix.", "cells": 6, "density": {"method": "The volume that VASP's r²SCAN+rVV10 gave after the learned potential's quench.", "known_error": "It was 4% from the measured density (root mean square) in 45 oxide glasses and dense films.", "g_per_cm3": 7.06}, "thermal_conductivity": {"method": "Calculated by the harmonic theory of Allen and Feldman, in r²SCAN+rVV10 without spin, by our plane-wave PAW DFT code. That relaxed each cell's atoms again at its volume, to 0.003 eV/Å, and found its force constants by perturbation theory, at 500 eV and Γ. They were interpolated to 4×4×4 wavevectors, with the long-ranged forces of the Born charges. A mode's diffusivity sums its couplings to the others by the heat flux, and we gave that sum's delta function a Gaussian's standard deviation of 1.1 meV, which is four spacings of the lower half of the modes. The modes have Bose–Einstein statistics, and the structure is frozen at every temperature. Anharmonicity, the long free paths of sound waves, any electrons' heat and a film's interfaces are left out.", "known_error": "It usually reads low, and it failed its check on films. For about 55 bulk oxide glasses at room temperature, it gave a median 0.8 of the measured value, and 0.65 to 1.1 for eight in ten. About a quarter of those were measured as diffusivities, which we multiplied by our own heat capacities. For 19 oxide and nitride films the median was 0.8 too, but that range was 0.5 to 1.6, and it predicted the changes between one laboratory's films no better than assuming none. In–Zn and In–Ga–Zn oxides read 0.45 to 0.75, and no oxide of Hf or Zr could be checked. Other temperatures are nearly unchecked, and the cold values can be much lower still, as Si₃N₄'s was at 100 K.", "numerical_tests": "In tests on three to fourteen oxide cells each, other k-points, a higher cutoff or HSE06 moved the value at 300 K by under 2%. Twice the atoms moved Al₂O₃'s by 2%, and SiO₂'s by −1 ± 8%. VASP's force constants, with our own sum, agreed within 3% in two cells.", "cautions": ["Some of these results are doubtful; see the notes after them."], "at_300_k_w_per_m_k": 0.807, "its_standard_error_over_the_cells": 0.02, "by_cell_at_300_k_w_per_m_k": {"1": 0.804, "2": 0.822, "3": 0.86, "4": 0.826, "5": 0.779, "6": 0.75}, "thermal_diffusivity_at_300_k_mm2_per_s": 0.341, "by_temperature_w_per_m_k": {"100 K": 0.405, "150 K": 0.557, "200 K": 0.67, "250 K": 0.75, "300 K": 0.807, "400 K": 0.877, "500 K": 0.916, "600 K": 0.939}, "notes_on_the_results": {"cautions": ["In cell 3, some interpolated modes away from Γ are imaginary, and are left out."]}}, "minimum_thermal_conductivity": {"method": "Cahill and Pohl's formula, for comparison, with the speeds of sound from Voigt's averages of VASP's r²SCAN+rVV10 elastic constants. For those a learned potential proposed how the ions follow a strain.", "known_error": "For about 75 oxides and nitrides, the value at 300 K was a median 1.0 times the measured one, and 0.7 to 1.6 for eight in ten. Such cells' Young's moduli average about a fifth under the measured ones, so the speeds are probably a tenth low.", "longitudinal_and_transverse_speeds_km_per_s": [5.18, 2.65], "at_300_k_w_per_m_k": 0.92, "at_high_temperature_w_per_m_k": 1.0}, "thermodynamics": {"method": "Our harmonic sums over the same r²SCAN+rVV10 modes of our DFT code, at constant volume.", "known_error": "They weren't checked against measurements. They leave out anharmonicity, expansion, the glass transition and the configurational entropy.", "heat_capacity_j_per_g_k": {"100 K": 0.141, "150 K": 0.211, "200 K": 0.265, "250 K": 0.305, "300 K": 0.335, "400 K": 0.371, "500 K": 0.392, "600 K": 0.405}, "vibrational_entropy_at_300_k_j_per_k_and_mole_of_atoms": 20.5, "zero_point_energy_mev_per_atom": 66.2}, "vibrations": {"method": "Our sums over the same harmonic r²SCAN+rVV10 modes and Allen–Feldman diffusivities of our DFT code, with the cells pooled. A participation ratio is 1 where all atoms share a mode's energy equally.", "known_error": "They weren't checked against measurements. In four cells of various glasses, VASP's wavenumbers agreed within about 5 cm⁻¹ (root mean square). So small a cell describes the lowest band poorly, and overstates a localised mode's participation ratio.", "columns": ["per cent of the modes", "their mean diffusivity in mm²/s", "per cent of the conductivity at 300 K", "their mean participation ratio at Γ", "per cent of the infrared intensity at Γ, by the Born charges of every cell"], "by_wavenumber_per_cm": {"0 to 50": [2.0, 0.825, 6.1, 0.12, 0.1], "50 to 100": [8.0, 0.479, 14.5, 0.21, 0.8], "100 to 150": [10.0, 0.405, 15.1, 0.27, 1.6], "150 to 200": [9.2, 0.36, 11.9, 0.34, 3.5], "200 to 250": [8.6, 0.312, 9.4, 0.36, 6.5], "250 to 300": [7.7, 0.274, 7.0, 0.36, 9.9], "300 to 350": [7.2, 0.281, 6.4, 0.35, 14.4], "350 to 400": [6.7, 0.299, 5.9, 0.33, 14.4], "400 to 450": [6.8, 0.301, 5.6, 0.32, 12.5], "450 to 500": [7.0, 0.299, 5.3, 0.32, 12.4], "500 to 550": [7.0, 0.283, 4.6, 0.3, 8.9], "550 to 600": [5.7, 0.274, 3.3, 0.28, 6.4], "600 to 650": [3.3, 0.24, 1.5, 0.25, 3.4], "650 to 700": [3.6, 0.265, 1.6, 0.26, 1.5], "700 to 750": [3.7, 0.228, 1.3, 0.2, 1.2], "750 to 800": [2.2, 0.148, 0.4, 0.12, 1.3], "800 to 850": [1.2, 0.102, 0.1, 0.07, 0.8], "850 to 900": [0.3, 0.041, 0.0, 0.03, 0.3]}}, "dielectric_response": {"method": "Perturbation theory in r²SCAN+rVV10 by our DFT code, on a shifted 2×2×2 mesh, with the ions' part from the harmonic modes at Γ. One soft mode can dominate that part in a cell, so these are medians over every cell.", "known_error": "These weren't themselves checked against measurements. In 356 oxide cells both constants were a median 2% above those of a method in VASP, whose static constant erred by about 25% against measured oxides. That one was 1.6 to 1.8 times too high for five of nine films with much La or Zr, and only 0.4 to 0.6 of the four highest measured constants, those of Nb₂O₅, SrTa₂O₆, LaLuO₃ and a bismuth borate.", "electronic_dielectric_constant": 5.22, "static_dielectric_constant": 24.5, "mean_born_charges_e": {"Ba": 2.97, "Hf": 4.79, "N": -3.22, "O": -2.63, "Zr": 4.95}}, "notes_on_the_results": {"remarks": ["1 of the 6 melts showed Bragg peaks at first, and ended amorphous only when cooled again, faster."]}, "run_times": ["r²SCAN+rVV10 relaxation, perturbation theory with a field and Allen–Feldman sums in our DFT code, 6 runs (100 to 103 atoms): 704 to 936 s each on 16 vCPUs (AMD EPYC)."]}